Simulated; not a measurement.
{"material": "amorphous SiO₂/largely crystalline HfO₂ with an oxide layer of 50% C and 50% Gd", "family": "dipole layers between amorphous silica and largely crystalline hafnia", "design": {"dopant": "Gd", "codopant": "C", "share": 50}, "added_cations_1e14_per_cm2": {"C": 3.63, "Gd": 3.63}, "method": "Learned potentials made this structure. NEP89 quenched the two films, and PET-MAD relaxed them, and then, with every mass set to 25 u, melted the middle of the stack at 5000 K, held it at 3200 K for 4.5 ps, cooled it to 1400 K in 9 ps and then to 100 K, and relaxed it. r²SCAN in VASP at 420 eV (PAW, Γ point, dipole correction) then relaxed it for up to 12 steps, towards 0.12 eV/Å. Atoms tagged 0 stayed where the potentials put them, and those tagged 2 moved as one body. A threshold shift is the vacuum step of a blank, which is the same stack with a layer of HfO₂, less this stack's. The learned potential is poor for open 4f shells, so it melted Y in place of Gd, and only the DFT relaxation tells the two apart. There Gd is trivalent, with its 4f electrons held in the core, so their levels are left out of the gap. In trials with C alone, no chain of bonds joined the silica to the hafnia in 12 of 16 cells. The shift of such a cell is that of two separate faces with the oxide between them, and not of a bonded gate stack. About half of the carbon was free CO₂. Our DFT code has no PAW file of Eu, Gd or Yb with 4f in the core, so VASP calculated these cells. The undoped ones are our DFT code's.", "check_against_measurements": "This method missed its check: for six elements, differences between mean shifts were 0.32 V off, where 0.25 was allowed and predicting no change gives 0.44. That supports a large change's direction, and not its size. The other quantities are unchecked. No measured shift was compared for C. Measured with Gd alone, in other stacks: about −0.35 V from a cap of unknown dose, though +0.11 V without the gate's silicon overlayer (Caraveo-Frescas et al., Applied Physics Letters, 2012).", "limits": "There is no silicon channel, gate metal or fixed charge, and the layer was put at the interface by hand. The potentials have no explicit long-range electrostatics. PET-MAD's energies favour large dipoles more than r²SCAN's do, so it probably exaggerates differences between layers. The slab's free faces can set its gap. The melt's height is fixed by an assumed volume for each oxide, which the added thickness mostly repeats.", "note": "This is one small glass. Its step scatters from glass to glass by 0.6 to 1.2 V, depending on the layer, so only the mean of many is a prediction. A state's shares are of its weight inside VASP's PAW spheres, and another division would give other shares.", "zero_of_the_shifts": "The blank only adds HfO₂ to HfO₂, which should shift nothing, yet its vacuum step lies 0.26 ± 0.05 V from that of the stack with no layer, for an unknown cause. So the zero of these shifts is unsure by about that much, and those from the blank were mostly more negative than the measured ones.", "threshold_shift_of_all_cells_V": {"mean": -0.53, "standard_error": 0.09, "cells": 125, "mean_from_the_stack_with_no_layer": -0.276}, "r2SCAN": {"vacuum_step_hafnia_less_silica_eV": -2.105, "slab_gap_eV": 3.77, "highest_filled_state_shares": {"Si": 0.0, "O": 0.93, "Hf": 0.03, "C": 0.0, "Gd": 0.04}, "lowest_empty_state_shares": {"Si": 0.0, "O": 0.16, "Hf": 0.84, "C": 0.0, "Gd": 0.0}, "threshold_shift_V": -0.297, "largest_force_left_eV_per_angstrom": 0.131, "dopants": {"C": {"effective_coordination_number": 2.66, "oxygen_bond_angstrom": 1.253, "share_of_its_oxygens_on_Si": 0.09, "share_of_its_oxygens_on_Hf": 0.18}, "Gd": {"effective_coordination_number": 5.7, "oxygen_bond_angstrom": 2.3, "share_of_its_oxygens_on_Si": 0.35, "share_of_its_oxygens_on_Hf": 0.35}}, "Si_O_Si_bridges": 43, "oxygens_on_one_Si": 10, "O_O_bonds": 0}, "structure_from_the_learned_potentials": {"cell_angstrom": [10.5, 10.5, 30.0], "elements": "Si O O O O O Si Si Si O O Si O O O O Si O Si O O Si Si O O O Si O O Si O O Si Si O Si O Si O O Si Si Si O O O O O Si O O O O O O O O O Si O O O Si O Si O Si O O O Si O Hf Hf Hf O O O O O O O O O O O O Hf Hf Hf O O Hf Hf Hf O Hf Hf O Hf Hf O O O O O Hf O O O Hf Hf O Hf O O O Hf O Hf O O O O O O O O Hf O O O O O O Hf Hf Hf O Hf O O O O C O O Gd O O O O C O O C O Gd O Gd O Gd O O C O", "tags": "1110001011101001010110000001010001111000110010010101001010110110100101012222112221122111111211222121212111221111211122122111122222122121222111221111111111111111111111", "positions_angstrom": [[6.532, 5.026, 12.165], [8.976, 4.881, 9.878], [4.46, 10.264, 9.756], [1.648, 9.165, 5.748], [3.771, 7.743, 5.37], [7.476, 1.032, 6.011], [4.534, 0.604, 12.868], [8.667, 5.42, 8.425], [5.586, 4.369, 15.17], [1.389, 2.443, 11.467], [6.049, 3.818, 11.146], [5.131, 8.196, 6.158], [0.324, 0.54, 12.882], [7.151, 5.95, 8.305], [3.136, 3.356, 7.314], [6.298, 6.496, 11.455], [9.757, 3.975, 6.402], [5.872, 4.963, 13.659], [4.71, 3.02, 7.286], [4.511, 1.812, 11.672], [1.821, 4.255, 9.564], [0.182, 9.459, 6.364], [2.316, 7.725, 6.067], [6.136, 0.165, 8.034], [9.752, 8.157, 6.027], [8.655, 4.036, 7.591], [6.038, 0.501, 6.474], [2.124, 10.251, 10.98], [9.465, 2.635, 5.597], [1.522, 4.123, 11.169], [4.958, 1.707, 6.348], [1.26, 6.576, 5.648], [10.224, 6.617, 6.212], [3.526, 9.419, 10.746], [3.251, 0.988, 13.838], [5.525, 2.425, 10.459], [0.226, 5.033, 11.64], [5.891, 5.716, 7.316], [1.317, 1.88, 8.615], [0.708, 3.971, 7.119], [6.079, 10.277, 9.583], [4.016, 5.41, 17.585], [0.189, 0.71, 8.774], [9.818, 6.382, 7.784], [7.352, 8.664, 12.651], [0.458, 9.828, 7.94], [9.933, 0.17, 5.649], [6.574, 1.155, 10.352], [9.016, 1.282, 6.365], [2.669, 4.511, 12.194], [6.062, 6.858, 6.142], [10.341, 0.563, 10.326], [9.345, 1.273, 7.986], [4.539, 5.926, 8.207], [3.476, 7.921, 10.02], [2.402, 7.455, 7.677], [8.158, 4.895, 12.366], [9.585, 5.311, 5.474], [1.006, 0.849, 11.418], [4.921, 5.475, 16.21], [4.741, 8.423, 7.728], [4.26, 9.599, 12.202], [9.216, 5.544, 11.315], [5.104, 2.772, 8.83], [7.3, 7.824, 11.319], [5.697, 9.625, 5.651], [1.774, 3.389, 8.184], [8.809, 7.128, 11.095], [5.662, 4.224, 6.716], [4.52, 3.173, 14.98], [3.788, 7.325, 8.484], [6.807, 8.892, 10.108], [4.405, 4.512, 24.19], [7.905, 9.764, 24.208], [6.155, 1.847, 23.093], [7.905, 0.732, 22.815], [2.865, 4.587, 20.67], [4.446, 4.134, 18.461], [6.157, 8.47, 24.577], [4.406, 3.258, 22.605], [7.909, 8.513, 22.622], [5.787, 9.362, 19.797], [6.017, 0.451, 17.158], [6.153, 5.659, 24.622], [6.152, 0.413, 24.629], [9.763, 2.13, 17.41], [6.227, 1.949, 20.924], [4.407, 7.826, 20.241], [2.53, 0.707, 19.261], [7.622, 3.572, 20.485], [6.191, 7.217, 20.997], [4.405, 0.731, 22.808], [9.727, 6.346, 18.272], [1.201, 3.649, 20.578], [4.405, 9.766, 24.205], [0.905, 0.732, 22.808], [0.905, 4.513, 24.195], [6.248, 0.713, 19.261], [4.408, 8.511, 22.621], [8.325, 3.548, 17.25], [7.904, 4.511, 24.193], [4.147, 6.884, 18.424], [2.655, 0.416, 24.626], [9.48, 8.937, 15.002], [8.22, 10.336, 19.651], [2.606, 7.272, 21.029], [2.657, 7.101, 23.102], [9.652, 3.22, 24.568], [9.636, 2.422, 20.774], [0.423, 4.872, 19.235], [4.393, 3.386, 20.361], [1.017, 8.418, 20.445], [9.658, 8.472, 24.578], [7.76, 8.389, 20.37], [5.998, 4.524, 20.686], [9.685, 7.601, 20.932], [7.906, 5.987, 22.81], [9.654, 1.85, 23.097], [2.987, 9.247, 19.574], [9.657, 7.103, 23.103], [2.657, 5.66, 24.623], [0.606, 10.384, 19.839], [7.62, 2.264, 18.813], [8.152, 7.43, 18.784], [4.388, 1.543, 19.085], [2.656, 3.22, 24.56], [0.901, 3.259, 22.611], [9.656, 0.415, 24.63], [2.655, 1.849, 23.091], [7.905, 3.26, 22.608], [2.422, 5.321, 17.205], [9.655, 5.66, 24.623], [0.907, 5.984, 22.809], [9.904, 4.726, 16.795], [0.906, 8.51, 22.621], [1.116, 3.751, 17.316], [0.905, 9.766, 24.204], [6.156, 7.102, 23.101], [6.154, 3.218, 24.562], [9.674, 1.195, 19.198], [2.643, 1.998, 20.987], [6.767, 9.121, 16.117], [4.407, 5.985, 22.804], [2.655, 8.472, 24.575], [10.222, 1.481, 13.684], [2.44, 0.19, 17.366], [9.064, 1.219, 14.069], [3.89, 1.257, 16.015], [2.154, 2.731, 16.028], [6.943, 3.811, 15.89], [5.781, 0.556, 13.875], [0.361, 2.506, 13.992], [2.588, 7.669, 13.918], [4.577, 9.427, 16.459], [0.807, 7.642, 18.642], [5.808, 9.75, 16.573], [0.922, 8.433, 15.909], [2.569, 8.418, 17.27], [8.28, 4.72, 18.896], [2.568, 3.074, 13.775], [1.933, 7.714, 12.974], [7.682, 9.955, 14.196], [9.6, 7.294, 16.475], [3.261, 7.604, 14.872], [10.154, 8.235, 15.788], [1.289, 2.401, 18.91]]}, "structure_after_r2SCAN": {"cell_angstrom": [10.5, 10.5, 30.0], "elements": "Si O O O O O Si Si Si O O Si O O O O Si O Si O O Si Si O O O Si O O Si O O Si Si O Si O Si O O Si Si Si O O O O O Si O O O O O O O O O Si O O O Si O Si O Si O O O Si O Hf Hf Hf O O O O O O O O O O O O Hf Hf Hf O O Hf Hf Hf O Hf Hf O Hf Hf O O O O O Hf O O O Hf Hf O Hf O O O Hf O Hf O O O O O O O O Hf O O O O O O Hf Hf Hf O Hf O O O O C O O Gd O O O O C O O C O Gd O Gd O Gd O O C O", "tags": "1110001011101001010110000001010001111000110010010101001010110110100101012222112221122111111211222121212111221111211122122111122222122121222111221111111111111111111111", "positions_angstrom": [[6.676, 5.079, 11.988], [9.042, 4.88, 9.862], [4.494, 10.285, 9.744], [1.648, 9.165, 5.748], [3.771, 7.743, 5.37], [7.476, 1.032, 6.011], [4.689, 0.548, 12.787], [8.667, 5.42, 8.425], [5.87, 4.377, 14.911], [1.497, 2.502, 11.422], [6.204, 3.833, 11.022], [5.131, 8.196, 6.158], [0.335, 0.712, 12.883], [7.151, 5.95, 8.305], [3.136, 3.356, 7.314], [6.451, 6.539, 11.27], [9.757, 3.975, 6.402], [5.964, 5.05, 13.434], [4.71, 3.02, 7.286], [4.629, 1.844, 11.671], [1.85, 4.298, 9.516], [0.182, 9.459, 6.364], [2.316, 7.725, 6.067], [6.136, 0.165, 8.034], [9.752, 8.157, 6.027], [8.655, 4.036, 7.591], [6.038, 0.501, 6.474], [2.202, 10.304, 11.038], [9.465, 2.635, 5.597], [1.625, 4.188, 11.12], [4.958, 1.707, 6.348], [1.26, 6.576, 5.648], [10.224, 6.617, 6.212], [3.564, 9.426, 10.724], [3.411, 0.902, 13.74], [5.612, 2.442, 10.407], [0.348, 5.103, 11.6], [5.891, 5.716, 7.316], [1.317, 1.88, 8.615], [0.708, 3.971, 7.119], [6.118, 10.28, 9.562], [4.286, 5.332, 17.266], [0.189, 0.71, 8.774], [9.818, 6.382, 7.784], [7.516, 8.742, 12.494], [0.458, 9.828, 7.94], [9.933, 0.17, 5.649], [6.637, 1.148, 10.333], [9.016, 1.282, 6.365], [2.841, 4.594, 12.048], [6.062, 6.858, 6.142], [10.397, 0.575, 10.345], [9.345, 1.273, 7.986], [4.539, 5.926, 8.207], [3.485, 7.937, 10.01], [2.402, 7.455, 7.677], [8.282, 4.975, 12.306], [9.585, 5.311, 5.474], [1.071, 0.916, 11.415], [5.203, 5.474, 15.926], [4.741, 8.423, 7.728], [4.408, 9.557, 12.127], [9.348, 5.604, 11.256], [5.104, 2.772, 8.83], [7.441, 7.868, 11.183], [5.697, 9.625, 5.651], [1.774, 3.389, 8.184], [8.956, 7.181, 10.977], [5.662, 4.224, 6.716], [4.895, 3.108, 14.74], [3.788, 7.325, 8.484], [6.896, 8.908, 9.995], [4.806, 4.422, 23.726], [8.306, 9.674, 23.744], [6.555, 1.757, 22.629], [8.306, 0.642, 22.352], [3.26, 4.459, 20.244], [4.719, 3.992, 18.043], [6.557, 8.38, 24.113], [4.807, 3.169, 22.141], [8.309, 8.424, 22.159], [6.192, 9.277, 19.385], [6.574, 0.235, 16.737], [6.553, 5.569, 24.159], [6.552, 0.323, 24.165], [10.201, 2.105, 17.024], [6.615, 1.83, 20.469], [4.795, 7.769, 19.862], [2.908, 0.59, 18.845], [8.016, 3.452, 20.017], [6.588, 7.13, 20.558], [4.806, 0.641, 22.344], [10.102, 6.248, 17.838], [1.598, 3.548, 20.148], [4.805, 9.676, 23.741], [1.305, 0.643, 22.345], [1.305, 4.423, 23.732], [6.669, 0.598, 18.814], [4.808, 8.421, 22.158], [8.713, 3.471, 16.797], [8.304, 4.422, 23.73], [4.469, 6.768, 18.121], [3.056, 0.326, 24.162], [9.82, 8.968, 14.673], [8.623, 10.236, 19.205], [2.985, 7.177, 20.596], [3.057, 7.012, 22.638], [10.052, 3.13, 24.105], [10.017, 2.297, 20.346], [0.771, 4.763, 18.839], [4.781, 3.254, 19.916], [1.408, 8.326, 20.008], [10.059, 8.382, 24.115], [8.15, 8.302, 19.928], [6.387, 4.382, 20.198], [10.077, 7.508, 20.504], [8.306, 5.897, 22.346], [10.055, 1.76, 22.633], [3.363, 9.166, 19.218], [10.057, 7.013, 22.64], [3.057, 5.57, 24.159], [0.983, 10.284, 19.416], [8.015, 2.158, 18.344], [8.538, 7.32, 18.368], [4.788, 1.387, 18.562], [3.057, 3.13, 24.097], [1.301, 3.17, 22.147], [10.057, 0.325, 24.166], [3.056, 1.759, 22.628], [8.305, 3.17, 22.144], [2.7, 5.286, 16.857], [10.055, 5.57, 24.159], [1.307, 5.895, 22.345], [10.261, 4.678, 16.384], [1.306, 8.42, 22.158], [1.429, 3.638, 16.957], [1.306, 9.677, 23.74], [6.556, 7.012, 22.638], [6.554, 3.128, 24.098], [10.076, 1.096, 18.76], [3.074, 1.883, 20.546], [7.092, 8.8, 15.731], [4.807, 5.895, 22.341], [3.056, 8.382, 24.112], [10.394, 1.694, 13.743], [2.752, 0.041, 16.992], [9.24, 1.508, 14.225], [4.354, 1.173, 15.805], [2.601, 2.651, 15.824], [7.28, 3.876, 15.547], [5.926, 0.5, 13.818], [0.638, 2.667, 14.001], [2.871, 7.548, 13.526], [4.965, 9.274, 16.279], [1.165, 7.543, 18.222], [6.217, 9.511, 16.246], [1.299, 8.323, 15.43], [2.931, 8.275, 16.857], [8.667, 4.606, 18.456], [2.929, 3.062, 13.585], [2.158, 7.662, 12.618], [7.997, 10.041, 14.018], [9.96, 7.245, 16.067], [3.607, 7.42, 14.435], [10.516, 8.19, 15.384], [1.67, 2.29, 18.528]]}, "run_times": ["melt and quench of 2 cells with the learned potential PET-MAD, 64 runs (166 atoms): 3,452 to 7,091 s each on 4 vCPUs (AMD EPYC).", "r²SCAN relaxation in VASP, 126 runs (166 atoms): 1,033 to 8,499 s each on 16 vCPUs (AMD EPYC, Intel Xeon).", "HSE06 single point in VASP, 4 runs (166 atoms): 1,476 to 3,916 s each on 16 vCPUs (AMD EPYC)."]}